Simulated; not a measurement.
{"material": "amorphous SiO₂/largely crystalline HfO₂ with an oxide layer of 50% Mg and 50% W, at 3.6×10¹⁴ cations/cm²", "family": "thinner and thicker dipole layers between amorphous silica and largely crystalline hafnia", "design": {"dopant": "Mg", "codopant": "W", "share": 50, "cations": 4}, "added_cations_1e14_per_cm2": {"Mg": 1.81, "W": 1.81}, "method": "Learned potentials made this structure. NEP89 quenched the two films, and PET-MAD relaxed them, and then, with every mass set to 25 u, melted the middle of the stack at 5000 K, held it at 3200 K for 4.5 ps, cooled it to 1400 K in 9 ps and then to 100 K, and relaxed it. r²SCAN at 500 eV (PAW, Γ point, dipole correction) then relaxed it for up to 12 steps, towards 0.12 eV/Å. Atoms tagged 0 stayed where the potentials put them, and those tagged 2 moved as one body. The undoped stacks' and crystalline oxides' values were calculated beforehand in the DFT code, with the same PAW files. A threshold shift is the vacuum step of a blank, which is the same stack with a layer of HfO₂, less this stack's. The blank's layer has as many cations as this one. What HSE06 adds to the blank is taken from a blank with eight. No cell was tested for whether bonds still join the silica to the hafnia.", "check_against_measurements": "At this dose the method failed its check. With La, Al and Y, mean shifts from the blank were 0.165 V off, where predicting no shift gives 0.166, though the three came out in the measured order. From the stack with no layer, which wasn't the check's zero, they were 0.05 V off. The measured values were interpolated or scaled from other doses, and the other elements and quantities are unchecked at this one. Measured with Mg alone, in other stacks: −0.2 V (Ritzenthaler et al., ICICDT 2015) and −0.5 V (Sato et al., VLSI Symposium 2008), both at unknown doses. No measured shift was compared for W.", "limits": "There is no silicon channel, gate metal or fixed charge, and the layer was put at the interface by hand. The potentials have no explicit long-range electrostatics. PET-MAD's energies favour large dipoles more than r²SCAN's do, so it probably exaggerates differences between layers. The slab's free faces can set its gap. The melt's height is fixed by an assumed volume for each oxide, which the added thickness mostly repeats.", "note": "This is one small glass. Its step scatters from glass to glass by 0.6 to 1.2 V, depending on the layer, so only the mean of many is a prediction. A state's shares are as the DFT code divides it among the atoms, and another division would give other shares.", "zero_of_the_shifts": "The blank only adds HfO₂ to HfO₂, which should shift nothing, yet its vacuum step lies 0.21 ± 0.05 V from that of the stack with no layer, for an unknown cause. So the zero of these shifts is unsure by about that much, and those from the blank were mostly more negative than the measured ones.", "threshold_shift_of_all_cells_V": {"mean": -0.209, "standard_error": 0.069, "cells": 128, "mean_from_the_stack_with_no_layer": 0.004}, "r2SCAN": {"vacuum_step_hafnia_less_silica_eV": -1.82, "slab_gap_eV": 3.165, "highest_filled_state_shares": {"O": 0.96, "Si": 0.01, "Hf": 0.01, "Mg": 0.01, "W": 0.01}, "lowest_empty_state_shares": {"O": 0.38, "Si": 0.01, "Hf": 0.05, "Mg": 0.0, "W": 0.56}, "threshold_shift_V": 0.44, "largest_force_left_eV_per_angstrom": 0.058, "dopants": {"Mg": {"effective_coordination_number": 3.81, "oxygen_bond_angstrom": 1.981, "share_of_its_oxygens_on_Si": 0.29, "share_of_its_oxygens_on_Hf": 0.43}, "W": {"effective_coordination_number": 4.46, "oxygen_bond_angstrom": 1.83, "share_of_its_oxygens_on_Si": 0.2, "share_of_its_oxygens_on_Hf": 0.5}}, "Si_O_Si_bridges": 45, "oxygens_on_one_Si": 5, "O_O_bonds": 0}, "structure_from_the_learned_potentials": {"cell_angstrom": [10.5, 10.5, 28.0], "elements": "O O Si O O O O O O O Si O O O Si Si O O Si Si O O Si Si O O Si O Si Si O Si Si Si Si Si O Si Si O Si O Si O O O O O Si O O O O O O Si O O O O O O O Si O O Si O O O O O Hf O O Hf O O O O O Hf Hf Hf O Hf O O O O Hf O O O Hf O O Hf Hf O O O O O O O Hf O O O Hf Hf Hf O O O O O O O O Hf O O O Hf Hf Hf O Hf O Hf O O Hf O O O O Hf Hf Hf O O O O O Mg O O O O Mg O W W", "tags": "010111010010110100001001011111000111000000000101000011110111110111111000211212212211112222212211112211211212211121122121221121121222211211221221111111111111", "positions_angstrom": [[8.918, 8.432, 8.376], [2.359, 9.301, 12.328], [9.775, 1.052, 7.142], [0.689, 8.736, 10.036], [8.674, 8.558, 11.014], [6.813, 10.327, 10.843], [4.837, 8.443, 7.974], [8.899, 0.156, 12.636], [6.283, 1.078, 8.59], [0.777, 1.049, 6.555], [7.889, 9.65, 11.859], [5.702, 6.305, 5.545], [0.939, 0.448, 11.022], [4.51, 6.544, 9.891], [7.134, 6.383, 6.418], [1.848, 9.594, 10.873], [3.78, 4.45, 5.291], [2.109, 9.531, 5.43], [1.842, 8.138, 6.271], [5.511, 2.351, 7.944], [10.101, 6.538, 10.374], [2.535, 3.349, 7.244], [4.111, 5.93, 5.941], [7.856, 3.826, 10.303], [6.579, 3.515, 7.721], [1.47, 6.207, 15.217], [0.434, 1.508, 9.95], [4.048, 4.508, 11.547], [0.625, 6.202, 11.623], [9.726, 8.078, 9.85], [4.159, 5.885, 7.565], [8.142, 3.76, 7.443], [2.794, 3.078, 8.813], [8.571, 1.303, 13.782], [3.35, 5.525, 10.494], [9.87, 3.582, 12.08], [8.94, 2.442, 6.843], [2.239, 0.499, 6.128], [9.228, 8.556, 6.785], [8.087, 7.658, 6.016], [5.133, 6.892, 8.408], [8.111, 5.044, 6.418], [3.501, 2.99, 5.98], [4.367, 2.756, 9.013], [4.866, 2.257, 6.47], [10.386, 2.734, 10.818], [2.849, 6.98, 5.622], [6.33, 4.33, 10.381], [3.508, 9.333, 8.303], [3.264, 0.193, 7.409], [6.653, 6.576, 7.96], [2.259, 8.384, 7.84], [6.822, 9.152, 13.049], [2.181, 6.4, 11.21], [2.067, 1.219, 15.311], [5.979, 10.368, 13.684], [0.204, 7.961, 6.328], [2.533, 4.521, 9.513], [7.818, 2.193, 10.435], [6.251, 3.968, 12.946], [4.561, 10.269, 14.248], [8.974, 0.942, 15.275], [8.663, 4.085, 8.954], [6.505, 1.278, 10.251], [3.169, 9.68, 9.849], [8.609, 4.444, 11.567], [5.417, 3.67, 11.582], [1.81, 1.947, 9.257], [0.481, 4.733, 12.346], [9.102, 10.183, 6.533], [2.8, 1.732, 5.197], [9.939, 0.973, 8.762], [10.38, 7.897, 22.376], [5.125, 10.298, 19.172], [8.368, 2.631, 18.317], [6.879, 2.65, 22.378], [6.873, 7.791, 16.904], [1.632, 3.943, 22.75], [3.38, 1.174, 20.989], [1.642, 10.153, 19.107], [10.378, 9.149, 20.792], [3.38, 2.648, 22.376], [4.923, 1.023, 17.478], [10.493, 8.803, 18.703], [8.65, 10.324, 19.102], [8.678, 6.554, 17.089], [8.63, 1.504, 22.803], [3.38, 6.425, 20.991], [6.881, 6.424, 20.99], [8.628, 9.193, 22.75], [8.63, 5.312, 21.278], [6.836, 0.184, 17.216], [10.38, 6.427, 20.987], [1.628, 1.502, 22.801], [1.624, 0.667, 17.13], [5.24, 5.394, 15.434], [3.468, 10.03, 17.137], [10.189, 3.768, 18.658], [3.38, 7.898, 22.378], [5.129, 1.502, 22.802], [10.236, 5.066, 17.183], [5.401, 2.036, 11.23], [10.379, 1.176, 20.99], [0.148, 7.535, 16.962], [3.442, 7.175, 17.18], [5.13, 6.752, 22.802], [5.372, 6.474, 17.241], [6.879, 9.148, 20.794], [10.379, 3.899, 20.796], [10.358, 10.092, 17.16], [6.907, 9.077, 18.606], [8.834, 0.951, 17.261], [6.881, 7.897, 22.377], [7.229, 3.281, 15.367], [9.059, 7.096, 15.117], [5.125, 3.943, 22.751], [8.626, 3.944, 22.752], [2.88, 4.447, 16.902], [6.88, 1.175, 20.991], [1.062, 9.042, 14.863], [8.632, 6.752, 22.803], [5.13, 0.062, 21.278], [5.257, 7.818, 18.856], [0.216, 2.096, 17.658], [3.379, 3.898, 20.792], [3.491, 3.706, 18.657], [6.891, 3.898, 18.712], [1.628, 0.063, 21.275], [5.05, 5.128, 18.938], [5.129, 5.313, 21.278], [5.129, 9.192, 22.751], [8.628, 0.063, 21.277], [6.879, 3.897, 20.794], [1.664, 7.564, 18.941], [3.41, 8.725, 18.695], [1.628, 9.193, 22.748], [6.87, 1.197, 13.743], [1.615, 4.757, 19.094], [3.38, 9.147, 20.793], [10.38, 2.648, 22.378], [1.675, 6.118, 17.366], [1.629, 5.313, 21.278], [1.628, 6.752, 22.803], [2.98, 1.918, 18.018], [0.284, 7.223, 12.886], [8.633, 5.026, 19.239], [7.087, 5.262, 17.269], [2.979, 2.943, 15.478], [5.336, 2.576, 18.769], [4.913, 2.513, 16.137], [9.37, 2.635, 13.297], [4.074, 3.201, 13.945], [2.569, 10.213, 14.012], [8.67, 7.795, 18.686], [5.652, 3.769, 14.737], [0.319, 7.458, 14.718]]}, "structure_after_r2SCAN": {"cell_angstrom": [10.5, 10.5, 28.0], "elements": "O O Si O O O O O O O Si O O O Si Si O O Si Si O O Si Si O O Si O Si Si O Si Si Si Si Si O Si Si O Si O Si O O O O O Si O O O O O O Si O O O O O O O Si O O Si O O O O O Hf O O Hf O O O O O Hf Hf Hf O Hf O O O O Hf O O O Hf O O Hf Hf O O O O O O O Hf O O O Hf Hf Hf O O O O O O O O Hf O O O Hf Hf Hf O Hf O Hf O O Hf O O O O Hf Hf Hf O O O O O Mg O O O O Mg O W W", "tags": "010111010010110100001001011111000111000000000101000011110111110111111000211212212211112222212211112211211212211121122121221121121222211211221221111111111111", "positions_angstrom": [[8.918, 8.432, 8.376], [2.346, 9.133, 12.27], [9.775, 1.052, 7.142], [0.703, 8.702, 9.975], [8.71, 8.434, 10.974], [6.853, 10.253, 10.794], [4.837, 8.443, 7.974], [8.949, 0.09, 12.515], [6.283, 1.078, 8.59], [0.777, 1.049, 6.555], [7.941, 9.557, 11.778], [5.702, 6.305, 5.545], [0.983, 0.398, 11.005], [4.549, 6.514, 9.896], [7.134, 6.383, 6.418], [1.857, 9.53, 10.837], [3.78, 4.45, 5.291], [2.109, 9.531, 5.43], [1.842, 8.138, 6.271], [5.511, 2.351, 7.944], [10.174, 6.466, 10.302], [2.535, 3.349, 7.244], [4.111, 5.93, 5.941], [7.869, 3.775, 10.305], [6.579, 3.515, 7.721], [1.56, 5.832, 15.061], [0.459, 1.46, 9.943], [4.101, 4.469, 11.573], [0.673, 6.117, 11.564], [9.762, 8.008, 9.804], [4.159, 5.885, 7.565], [8.142, 3.76, 7.443], [2.794, 3.078, 8.813], [8.633, 1.178, 13.713], [3.408, 5.487, 10.513], [9.893, 3.514, 12.069], [8.94, 2.442, 6.843], [2.239, 0.499, 6.128], [9.228, 8.556, 6.785], [8.087, 7.658, 6.016], [5.133, 6.892, 8.408], [8.111, 5.044, 6.418], [3.501, 2.99, 5.98], [4.367, 2.756, 9.013], [4.866, 2.257, 6.47], [10.386, 2.666, 10.809], [2.849, 6.98, 5.622], [6.338, 4.255, 10.388], [3.508, 9.333, 8.303], [3.264, 0.193, 7.409], [6.653, 6.576, 7.96], [2.259, 8.384, 7.84], [6.93, 8.994, 12.982], [2.235, 6.356, 11.22], [2.147, 0.87, 15.206], [6.073, 10.163, 13.658], [0.204, 7.961, 6.328], [2.557, 4.509, 9.533], [7.835, 2.142, 10.434], [6.356, 3.788, 12.909], [4.677, 9.982, 14.26], [9.07, 0.673, 15.159], [8.663, 4.085, 8.954], [6.529, 1.22, 10.236], [3.19, 9.666, 9.847], [8.635, 4.386, 11.57], [5.43, 3.562, 11.581], [1.82, 1.935, 9.247], [0.527, 4.65, 12.294], [9.102, 10.183, 6.533], [2.8, 1.732, 5.197], [9.939, 0.973, 8.762], [10.489, 7.377, 22.23], [5.221, 9.825, 19.009], [8.475, 2.181, 18.159], [6.988, 2.129, 22.232], [6.953, 7.361, 16.763], [1.741, 3.422, 22.604], [3.488, 0.654, 20.843], [1.75, 9.666, 18.956], [10.487, 8.628, 20.646], [3.488, 2.128, 22.23], [5.016, 0.552, 17.308], [10.588, 8.337, 18.562], [8.742, 9.847, 18.968], [8.772, 6.122, 16.927], [8.739, 0.983, 22.657], [3.488, 5.905, 20.845], [6.99, 5.904, 20.844], [8.737, 8.672, 22.604], [8.739, 4.792, 21.132], [6.942, -0.268, 17.063], [10.489, 5.906, 20.841], [1.737, 0.981, 22.655], [1.718, 0.212, 16.986], [5.27, 4.965, 15.359], [3.556, 9.563, 16.978], [10.299, 3.315, 18.503], [3.489, 7.378, 22.232], [5.238, 0.982, 22.656], [10.337, 4.626, 17.037], [5.401, 1.941, 11.196], [10.488, 0.655, 20.844], [0.262, 7.098, 16.844], [3.538, 6.717, 17.059], [5.239, 6.232, 22.656], [5.473, 6.035, 17.142], [6.988, 8.627, 20.648], [10.488, 3.379, 20.65], [10.437, 9.643, 17.028], [7.003, 8.62, 18.454], [8.937, 0.507, 17.134], [6.99, 7.377, 22.231], [7.347, 2.966, 15.304], [9.163, 6.766, 15.017], [5.234, 3.422, 22.605], [8.735, 3.424, 22.606], [2.954, 3.972, 16.766], [6.989, 0.655, 20.845], [1.277, 8.691, 14.916], [8.741, 6.231, 22.657], [5.238, -0.459, 21.132], [5.359, 7.352, 18.743], [0.322, 1.628, 17.549], [3.488, 3.378, 20.646], [3.598, 3.217, 18.507], [6.998, 3.435, 18.564], [1.737, -0.458, 21.129], [5.152, 4.643, 18.806], [5.238, 4.792, 21.132], [5.238, 8.672, 22.605], [8.737, -0.457, 21.131], [6.988, 3.377, 20.648], [1.76, 7.081, 18.815], [3.499, 8.257, 18.545], [1.736, 8.672, 22.602], [6.914, 1.025, 13.69], [1.722, 4.281, 18.953], [3.489, 8.626, 20.647], [10.489, 2.128, 22.232], [1.777, 5.656, 17.228], [1.738, 4.792, 21.132], [1.737, 6.232, 22.657], [3.093, 1.423, 17.916], [0.325, 7.113, 12.841], [8.743, 4.537, 19.104], [7.19, 4.849, 17.169], [3.082, 2.558, 15.281], [5.457, 2.104, 18.59], [4.998, 2.08, 15.988], [9.407, 2.548, 13.289], [4.225, 2.782, 13.761], [2.686, 9.886, 13.964], [8.766, 7.329, 18.536], [5.759, 3.378, 14.649], [0.442, 7.153, 14.677]]}, "run_times": ["melt and quench of 2 cells with the learned potential PET-MAD, 64 runs (156 atoms): 2,168 to 6,032 s each on 4 vCPUs (AMD EPYC, Intel Xeon).", "r²SCAN relaxation, 128 runs (156 atoms): 76 to 901 s each on 16 vCPUs (AMD EPYC, Intel Xeon).", "HSE06 single point, 4 runs (156 atoms): 387 to 695 s each on 16 vCPUs (AMD EPYC)."]}